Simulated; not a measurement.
{"formula": "CoRuSe2", "space_group": "P-4m2", "property": "optical response and colour of a metal", "method": {"name": "r²SCAN+rVV10", "program": "dft", "known_error": "In our tests on 21 metals, its reflectance near 633 nm missed the measured one by 4 percentage points in the median, but by 19 to 28 in copper, TiN and AuAl₂, and in an earlier test by 38 in VN."}, "notes": ["The spectrum is that of independent particles, without local fields or spin–orbit coupling. The free electrons' damping isn't calculated, but taken as 0.1 eV. The transitions between bands are smeared by 0.1 eV, and their lifetimes, which would smooth peaks and dips, are left out.", "A reflectance is a flat surface's at normal incidence, and the colour is that of its mirror reflection in daylight. They and ε are means over polarisations. The film is free-standing and has that mean ε, and the sunlight is AM1.5G. The sphere is far smaller than the wavelength, and a value for a range is a mean over photon energy. The dip is the lowest clear local minimum from 390 to 750 nm, and its place is only rough.", "Local fields would change ε most for light polarised perpendicular to its layers.", "The lowest plasmon is taken as the first energy at which ε₁ rises through zero with an ε₂ under 2, or under 5 if that zero is sharp. The strongest peak of energy loss can lie far higher. Over 8 eV ε₁ often grazes zero, so the plasmon can be many eV wide, and another zero could have counted. Its energy hasn't been tested against measurement.", "The remaining notes are on the crystal's structure and ground state.", "r²SCAN puts the magnetic metals Cr, Fe and Co too low in energy beside many of their compounds, so this crystal's energy above the hull may be too high."], "structure": {"cell": {"a": 3.769, "c": 5.356}, "sites": [["Co", "1a", 0, 0, 0], ["Ru", "1b", 0.5, 0.5, 0], ["Se", "2g", 0, 0.5, 0.2638]], "relaxed_in": "r²SCAN+rVV10", "starting_structure": "a calculated one from the Alexandria database"}, "values": {"unscreened_plasma_energy_of_free_electrons_eV": 3.35, "least_unscreened_plasma_energy_over_polarisations_eV": 1.23, "polarisation_of_plasmon_and_onset": "across c", "lowest_plasmon_eV": 21.26, "interband_onset_eV": null, "reflectance_percent": {"450 nm": 42, "550 nm": 49, "633 nm": 47, "650 nm": 48}, "permittivity_at_633_nm": {"ε1": 3.4, "ε2": 16}, "dip_in_reflectance": {"wavelength_nm": 400, "reflectance_percent": 37}, "interband_ε2": {"0.5 eV": 8.2, "0.75 eV": 8.0, "1 eV": 12, "1.25 eV": 17, "1.5 eV": 22, "2 eV": 15, "3 eV": 9.8, "5 eV": 4.1}, "colour_CIELAB": {"L*": 75, "a*": -4, "b*": 6, "C*": 8}, "sunlight_absorbed_by_an_opaque_piece_percent": 54, "daylight_through_a_10_nm_film_percent": 27, "width_of_hyperbolic_range_eV": 0.63, "absorption_of_a_small_sphere_in_water_um2_per_um3": {"400 to 700 nm": 15, "700 to 1350 nm": 3.7}, "mean_interband_ε2_from_800_to_2500_nm": 13}, "ground_state": {"method": "r²SCAN+rVV10", "program": "dft", "energy_above_hull_meV_per_atom": 218, "magnetic_order": "none"}, "notes_on_the_results": {"notes": ["The free electrons' plasma energy is 3.35 eV (4.0 across c and 1.2 along c). The plasmon is given for light polarised across c, where the crystal conducts best. That polarisation's ε₁ first rises through zero at 0.75 eV, but with an ε₂ of 15 that is too damped to count as a plasmon. The lowest zero that is sharp, or has little loss, is the plasmon at 21.26 eV. By axis, the lowest plasmons are: none under 8 eV (a zero at 0.75 eV is too damped) across c and 0.43 eV along c.", "Up to 8 eV, the mean ε₂ of the transitions between bands has local peaks of 23 at 1.6 eV, 13 at 3.4 eV and 8.9 at 6.0 eV. For light polarised across c, the ε₂ of the transitions between bands is already over 1 at 0.3 eV, the lowest energy that is looked at, so no onset is given. A clear window, in which it stays under 1 just above the plasmon, is looked for only where the plasmon lies under 5 eV.", "At 633 nm, by axis, ε is −0.53 + 21i across c and 11 + 5.1i along c. Depending on the polarisation, it reflects 55% across c and 32% along c, a contrast of 23 points.", "Between 0.5 and 5 eV, a small sphere of it in water absorbs with its most prominent peak at 4.26 eV, where its cross-section for each volume is 110 μm² per μm³ and ε is −3.4 + 2.8i for the polarisation that absorbs most. The sphere's plasmon needs ε₁ near −3.5 and a small ε₂.", "From 3.68 eV to 4.31 eV the crystal is hyperbolic: ε₁ is negative for one polarisation and positive for another, and in both larger in size than ε₂. The loss matters least at 4.00 eV, where ε is −6.8 + 3.9i across c and 6.6 + 0.79i along c. Its lower end is set by the negative ε₁, and just beyond it ε is −11 + 11i across c. Its upper end is set by the negative ε₁, and just beyond it ε is −2.8 + 2.8i across c."]}, "run_times": {"this_property": ["r²SCAN+rVV10 single point with independent-particle optics (4 atoms, 768 k-points, 384-point k-mesh for the optics, 67 bands, k·p interpolation between the k-points): 41 s on 4 vCPUs (AMD EPYC)."]}}